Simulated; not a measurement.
{"formula": "RbCdFe2Br8", "space_group": "C2/m", "property": "relaxed structure and formation energy", "method": {"name": "r²SCAN+U+rVV10 (U = 2.5 eV on Fe)", "program": "dft", "known_error": "On oxides and halides with a U in our tests, it missed measured formation enthalpies by 0.03 eV per atom and volumes by 2% on average. Its competing phases and elements may have used any of our builds. Put on one zero, their energies agreed within 0.13 meV per atom in nine of ten, but about one magnetic run in fifty ended in another state."}, "notes": ["A learned potential took the relaxation's first steps, and DFT finished it. No distortion of lower symmetry was looked for, except any that an order of spins or orbitals brings, so the crystal may be unstable against one.", "The hull is built from a list of measured and predicted phases of these elements, in the same method. Most of those were relaxed by a learned potential and then loosely by DFT, which in a few left the potential's cell as it was.", "The energies of the metals with a U, and of O₂, F₂ and Cl₂, each have a shift that is fitted to measured formation enthalpies.", "The states at the Fermi level are averaged over about 0.1 eV.", "A label such as Br1 counts that element's sites, in the structure's order.", "The formation energy is relative to bcc Rb, hcp Cd, Fe's fitted energy and solid Br₂.", "Our list of phases has no other structure of this formula, so none was compared.", "r²SCAN+U+rVV10 can choose the wrong magnetic order, or give one to a crystal that really has none."], "caution": "Some of these results are doubtful; see the notes after them.", "structure": {"cell": {"a": 10.877, "b": 7.553, "c": 9.698, "beta": 100.12}, "sites": [["Rb", "2a", 0, 0, 0], ["Cd", "2c", 0, 0, 0.5], ["Fe", "4i", 0.3949, 0, 0.7184], ["Br", "4i", 0.2519, 0, 0.4985], ["Br", "4i", 0.3163, 0, 0.9302], ["Br", "8j", 0.0359, 0.2505, 0.7133]], "relaxed_in": "r²SCAN+U+rVV10 (U = 2.5 eV on Fe)", "before_relaxation": {"source": "a calculated one from the Alexandria database", "space_group": "C2/m", "cell": {"a": 11.205, "b": 7.73, "c": 10.096, "beta": 97.19}, "sites": [["Rb", "2a", 0, 0, 0], ["Cd", "2c", 0, 0, 0.5], ["Fe", "4i", 0.3841, 0, 0.7119], ["Br", "4i", 0.2495, 0, 0.5087], ["Br", "4i", 0.3074, 0, 0.9182], ["Br", "8j", 0.0167, 0.2519, 0.708]]}}, "values": {"formation_energy_eV_per_atom": -0.951, "energy_above_hull_meV_per_atom": 94, "band_gap_eV": 0.0, "states_at_fermi_level_per_eV_per_atom": 0.47, "unenhanced_sommerfeld_coefficient_mJ_per_K2_per_mol_of_atoms": 1.11, "density_g_per_cm3": 4.02, "volume_Å3_per_atom": 32.68, "magnetic_order": "ferromagnetic", "kind_of_order_is_decided_in_this_method": false, "net_moment_μB_per_formula_unit": 9.0, "dimensions_of_bonding": 3, "is_polar": false, "nearest_neighbours_Å": {"Fe–Br": 2.36, "Cd–Br": 2.74, "Rb–Br": 3.44}, "neighbours": {"Rb": "10 Br (4 at 3.44, 2 at 3.62 and 4 at 4.27 Å) [2 more Br at 5.12 Å]", "Cd": "6 Br (2 at 2.74 and 4 at 2.78 Å) [CdBr₆ octahedron, angles 86 to 94°]", "Fe": "4 Br (1 at 2.36, 1 at 2.41 and 2 at 2.44 Å) [FeBr₄ tetrahedron, angles 101 to 120°]", "Br1": "1 Fe at 2.41 Å and 1 Cd at 2.74 Å (Fe–Br–Cd 119°)", "Br2": "1 Fe at 2.36 Å and 3 Rb (1 at 3.62 and 2 at 4.27 Å)", "Br3": "1 Fe at 2.44 Å, 1 Cd at 2.78 Å (Fe–Br–Cd 122°) and 1 Rb at 3.44 Å"}, "lowest_mixture_of_other_formulas": [{"formula": "Rb3Fe2Br9", "space_group": "P6_3/mmc", "share_of_atoms": 0.389, "formation_energy_eV_per_atom": -1.287, "structure_is_by_analogy": true}, {"formula": "CdBr2", "space_group": "P6_3mc", "share_of_atoms": 0.25, "formation_energy_eV_per_atom": -1.048, "structure_is_from": "the Materials Project"}, {"formula": "FeBr2", "space_group": "P-3m1", "share_of_atoms": 0.25, "formation_energy_eV_per_atom": -0.838, "structure_is_from": "the Materials Project"}, {"formula": "FeBr3", "space_group": "R-3", "share_of_atoms": 0.111, "formation_energy_eV_per_atom": -0.658, "structure_is_from": "the Materials Project"}], "energy_above_that_mixture_meV_per_atom": 94}, "notes_on_the_results": {"notes": ["Through its 6 Br, Cd shares corners with 6 Fe. Through its 4 Br, Fe shares corners with 3 Cd. That count leaves out Rb.", "The magnetic order is undecided, since the lowest states are too close to rank with confidence.", "Occupations of the d shells' natural orbitals, out of 1 for each spin, with U = 2.5 eV on Fe: Fe, majority 1.00 × 5 and minority 0.66, 0.16, 0.15, 0.13, 0.07.", "The electrons with a U may settle in several states, and this is the lowest that a search found in this cell.", "Its Fermi level lies about 0.2 eV above a gap of about 0.7 eV, with 1 electron between them for every 12 atoms, and about 0.2 eV below a gap of about 1.3 eV, with 1 hole between them for every 12 atoms.", "The crystal comes out as a metal with its U, which suits insulators: a U favours moments, and an order of charges or orbitals that would open a gap can be missed."]}, "run_times": {"relaxation_and_ground_state": ["The learned potential PET-OMat, first guess at the structure, which DFT may not use (12 atoms): 9 s on 4 vCPUs (AMD EPYC).", "r²SCAN+U+rVV10 single point, 6 runs (12 atoms): from 18 s (18 k-points, spin-polarised, light settings) to 38 s (30 k-points, spin-polarised) on 4 vCPUs (Intel Xeon), summing to 2.8 min.", "r²SCAN+U+rVV10 single point, 18 runs (spin-polarised): from 9 s (12 atoms, 96 k-points, light settings) to 1.7 min (24 atoms, 128 k-points) on 16 vCPUs, summing to 7.6 min.", "r²SCAN+U+rVV10 search for the lowest filling of the orbitals, 2 runs (12 atoms, 9 k-points, spin-polarised, light settings): 38 s to 6.3 min each on 4 vCPUs (Intel Xeon).", "r²SCAN+U+rVV10 relaxation, 2 runs (12 atoms, spin-polarised): 16 s (108 k-points, 2 steps) and 53 s (96 k-points, 8 steps) on 16 vCPUs (Intel Xeon).", "r²SCAN+U+rVV10 single point (48 atoms, 24 k-points, spin-polarised, light settings): 2.5 min on 16 vCPUs (AMD EPYC).", "r²SCAN+U+rVV10 single point with band energies, 2 runs (12 atoms, 256 k-points, spin-polarised): 31 s (bands at 15 k-points) and 85 s (bands at 179 k-points) on 16 vCPUs (Intel Xeon).", "Together these used 4.2 vCPU-hours."]}}